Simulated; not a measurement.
{"formula": "Tb4Sb3", "space_group": "I-43d", "property": "dilute substitutional solute", "of": {"solute": "Si"}, "method": {"name": "r²SCAN+rVV10 supercell, relaxed in a fixed cell and corrected for its strain", "program": "our DFT code", "known_error": "In pure non-magnetic metals, plain r²SCAN missed 22 measured heats of solution by 0.13 eV on average and up to 0.5, 32 changes of volume by 0.6 Å³ and up to 3.8, with transition metals' the worst, and 18 bindings with a vacancy by 0.07 eV and up to 0.2, and all three heats at saturation were 0.3 to 0.7 eV too high; no compound was checked."}, "notes": ["One atom of Si took the place of one of Sb or Tb in a supercell of 56 atoms that repeats every 13.0 Å, and the atoms were relaxed in the fixed cell. Each of two unlike sites was calculated.", "The values leave out spin–orbit coupling.", "The remaining notes are on the crystal's structure and ground state.", "Tb is calculated as trivalent, with its 4f electrons held in the core, so their moment and levels are left out. Its PAW file is pslibrary's, regenerated with an added f projector that was set by agreement with VASP.", "The ground state's values with spin–orbit coupling are our DFT code's without it, plus the changes that VASP finds in r²SCAN, since our DFT code can't add it with our PAW files that hold 4f electrons in the core."], "structure": {"cell": {"a": 9.162}, "sites": [["Tb", "16c", 0.0718, 0.0718, 0.0718], ["Sb", "12a", 0.375, 0, 0.25]], "relaxed_in": "r²SCAN+rVV10", "starting_structure": "a measured one from the Crystallography Open Database"}, "values": {"replaces": "Sb", "heat_of_solution_from_its_element_eV": -1.59, "chemical_potential_of_the_replaced_atom_for_that_heat_from_its_element_eV": -2.51, "heat_of_solution_at_saturation_eV": 0.15, "change_of_volume_Å3_per_solute_atom": -7.5}, "ground_state": {"method": "r²SCAN+rVV10", "program": "our DFT code", "energy_above_hull_meV_per_atom": 31, "magnetic_order_without_4f_moments": "none"}, "notes_on_the_results": {"notes": ["Its heat of solution on Sb is −1.59 eV, counted from Si (space group Fd-3m), so dissolving it gives off heat. By these energies the host lies above a mixture of other phases, and so can't grow in equilibrium. The conditions that those would set stand in for its growth, with a chemical potential, counted from the element at 0 K, of −2.51 eV for Sb. The heat would be 2.17 eV on Tb. At saturation the heat on Sb is 0.15 eV, with chemical potentials, counted from the elements at 0 K, of −1.74 eV for Si and −2.51 eV for Sb, in equilibrium with solid Tb₅Sb₃ from the Materials Project and solid Tb₅SiSb₂ (structure by analogy). That heat depends on how stable solid Tb₅SiSb₂ really is, for which only a predicted structure was used. The higher the heat at saturation, the less dissolves. The host lies 31 meV per atom above its competing phases of other formulas, and is taken as level with them for the chemical potentials, which is a convention: setting them by the host and some of those phases could move a heat by many times that much.", "With the Si on Sb, relaxing moves the nearest atoms: 8 Tb by 0.06 to 0.16 Å inwards. The Si stays on the site, and as nearest neighbours has 8 Tb at 2.90 to 3.23 Å. By the cell's stress and the host's bulk modulus, each atom of Si would shrink the crystal by 7.5 Å³, or 27% of a mean atom's volume. This state has no moments, and no run started with one on the solute.", "On Tb the Si would change the volume by +6.0 Å³, ends 1.42 Å off the site, and has 2 Sb at 2.63 to 2.73 Å and 3 Tb at 2.81 to 2.96 Å.", "No site between the atoms was calculated. Each cell was relaxed again after the Si had been pushed 0.3 Å off its place, so that no symmetry could hold it. That lowered the cell's energy by 0.61 eV for the lone Si on Tb, and the results above are for that form. A lower form may still have been missed. Zero-point motion and the entropy of vibrations are left out. The 4f electrons of Tb are held in the core, so their moments are left out, and their number can't change."]}, "run_times": {"this_property": ["Choice of a supercell: 3 s on 16 vCPUs (AMD EPYC).", "Our DFT code, r²SCAN+rVV10 single point, 6 runs: from 13 s (14 atoms, 500 k-points) to 6.7 min (56 atoms, 5×5×5 k-mesh) on 16 vCPUs, summing to 12 min.", "Our DFT code, r²SCAN+rVV10 relaxation in a fixed cell, 7 runs (56 atoms, 16 k-points): from 33 s (5 steps) to 9.5 min (14 steps) on 16 vCPUs, summing to 17 min.", "Together these used 7.7 vCPU-hours.", "Its runs, timed or not, include those on the perfect crystal, but not any shared ones behind its elements' energies and its competing phases."]}}